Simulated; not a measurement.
{"formula": "Sr2ZnSbAs", "space_group": "P2_1/m", "property": "Bader charges", "method": {"name": "r²SCAN+rVV10, with Bader's analysis of the density", "program": "our DFT code", "known_error": "In our tests on over 100 crystals, our DFT code's and VASP's mean charges of an element differed by 0.01 e in the median, and by about 0.3 e at most, in perchlorates, where our DFT code's match a calculation with all the electrons."}, "notes": ["A Bader charge is not an oxidation state: in a salt it's usually smaller, and in an alloy it also counts how the atoms share the space.", "Our own script averages the atoms' charges, and gives any maximum of the density on a bond between two like atoms of a non-metal or metalloid to those atoms.", "The values leave out spin–orbit coupling.", "The remaining notes are on the crystal's structure and ground state.", "Without spin–orbit coupling, a narrow gap in r²SCAN+rVV10 of a compound of Sb, Te, Hg or Tl can be too wide as well as too narrow."], "structure": {"cell": {"a": 7.617, "b": 4.459, "c": 9.41, "beta": 106.49}, "sites": [["Sr", "2e", 0.1884, 0.25, 0.3991], ["Sr", "2e", 0.2304, 0.25, 0.9683], ["Zn", "2e", 0.5075, 0.25, 0.7343], ["Sb", "2e", 0.6929, 0.25, 0.3028], ["As", "2e", 0.8269, 0.25, 0.8234]], "relaxed_in": "r²SCAN+rVV10", "starting_structure": "a calculated one from the Alexandria database"}, "values": {"mean_charges_e": {"Sr": 1.43, "Zn": 0.12, "Sb": -1.36, "As": -1.63}, "mean_basin_volumes_Å3": {"Sr": 21.4, "Zn": 21.4, "Sb": 50.7, "As": 38.4}}, "ground_state": {"method": "r²SCAN+rVV10", "program": "our DFT code", "energy_above_hull_meV_per_atom": 41, "magnetic_order": "none"}, "run_times": {"this_property": ["Our DFT code, r²SCAN+rVV10 single point with Bader charges (10 atoms, 120 k-points): 39 s on 4 vCPUs (AMD EPYC)."]}}